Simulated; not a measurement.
{"formula": "GaAlO3", "space_group": "R32", "property": "point defect", "of": {"defect": "O vacancy", "site": ["O", "9e", 0.7055, 0, 0.5]}, "method": {"name": "DD-RSH-CAM supercell at one k-point, with the atoms relaxed from where r²SCAN left them after a search in PBEsol, and corrected for its size, with r²SCAN's changes of energy in a larger supercell of 190 atoms", "program": "VASP 6.6.1, with our DFT code for the band gap and the permittivities, and pydefect 0.10.1 for the correction", "known_error": "Seven anion vacancies' levels were 0.2 eV from measured ones on average; those tests had no larger supercell and no relaxation in the hybrid."}, "notes": ["An element's sites are numbered in the order in which the structure lists them.", "The remaining notes are on the crystal's structure and ground state.", "The gap in r²SCAN is typically 20 to 30% too narrow, by our tests."], "caution": "Some of these results are doubtful; see the notes after them.", "values": {"host_band_gap_eV": 7.68, "stable_charges": [2, 0, -1, -2], "further_charges_may_be_stable": true, "transition_levels": [{"charges": "+2/0", "above_valence_band_eV": 4.36, "below_conduction_band_eV": 3.32}, {"charges": "0/-1", "above_valence_band_eV": 7.3, "below_conduction_band_eV": 0.38}, {"charges": "-1/-2", "above_valence_band_eV": 7.34, "below_conduction_band_eV": 0.33}]}, "structure": {"cell": {"a": 4.876, "c": 13.212}, "sites": [["Ga", "6c", 0, 0, 0.1043], ["Al", "6c", 0, 0, 0.3971], ["O", "9d", 0.3165, 0, 0], ["O", "9e", 0.7055, 0, 0.5]], "relaxed_in": "r²SCAN", "starting_structure": "an ordered model of a disordered alloy, made by putting other elements into a structure from the Materials Project or the Crystallography Open Database and relaxing it with the learned potential PET-OMat"}, "ground_state": {"method": "r²SCAN", "program": "our DFT code", "energy_above_hull_meV_per_atom": 20, "magnetic_order": "none"}, "notes_on_the_results": {"notes": ["Charges from +2 to −2 were calculated, in a supercell of 80 atoms whose images lie 9.8 Å apart. There, at one mean-value k-point, away from Γ, VASP relaxed 17 defect structures with PBEsol, and then, with r²SCAN, the best at each charge that the defect held. A relaxation stops, often at its first step in the second functional, once it is predicted to gain under 4 meV more in the first or 8 meV in the second, and that gain is counted. One that runs out of steps may have up to 50 meV left. The size correction (after Kumagai and Oba) uses a static permittivity of 10.7 to 14.9 by axis. Each of two sites of O had its own search through the charges. The numbers here are for the site O2, on which the defect costs least in r²SCAN, to within 0.1 eV, in mid-gap.", "VASP then relaxed the perfect cell and five of the defect's structures in DD-RSH-CAM, on the same lattice. The perfect cell's atoms moved by up to 0.01 Å, which gained 0.02 eV, and the defect's structures were given the same moves beforehand. The valence-band top is the perfect cell's highest level, moved by r²SCAN's step from its k-point to the true top. The gap of 7.68 eV is DD-RSH-CAM's by our DFT code on r²SCAN's structure, plus the 0.03 eV by which relaxing widened it at the cell's k-point. DD-RSH-CAM's share of exact exchange falls from 100% at short range to 29% at long range, which is the inverse of the crystal's electronic permittivity, and is half way between at 0.3 Å.", "With r²SCAN, VASP also relaxed the states that are stable or nearly so in a larger supercell, of 190 atoms whose images lie 13.0 Å apart, and corrected them likewise. That changed their energies by −0.02 eV at +2, −0.02 eV at +1, −0.03 eV at 0, −0.02 eV at −1 and −0.05 eV at −2. DD-RSH-CAM wasn't run in that cell, and its energies at those charges are given the same changes.", "As the Fermi level rises through the gap, the defect's charge goes from +2 to 0, then −1, then −2. (+2/0) lies 4.36 eV above the valence-band top and 3.32 eV below the conduction-band bottom. It takes more than one electron at once, but there the charge +1 lies 0.09 eV higher, so near that a negative U isn't shown. (0/−1) lies 7.30 eV above the valence-band top and 0.38 eV below the conduction-band bottom. (−1/−2) lies 7.34 eV above the valence-band top and 0.33 eV below the conduction-band bottom.", "Counting from the valence-band top, the study from r²SCAN's energies, in HSE06's gap of 6.0 eV, has (+2/0) at 3.10 eV. That puts (+2/0) 2.93 eV below HSE06's conduction-band bottom.", "At a charge of +2, its 2 nearest Ga (at first 1.91 Å away) move about 0.3 Å outwards, and its 2 nearest Al (at first 1.98 Å away) move about 0.2 Å outwards. At a charge of 0, its 2 nearest Ga (at first 1.91 Å away) move about 0.3 Å inwards, and its 2 nearest Al (at first 1.98 Å away) move about 0.15 Å outwards. At a charge of −1, with one unpaired electron and 60% of the atoms' spin on two Ga, its 2 nearest Ga (at first 1.91 Å away) move about 0.25 Å inwards, and its 2 nearest Al (at first 1.98 Å away) move about 0.1 Å outwards. At a charge of −2, its 2 nearest Ga (at first 1.91 Å away) move about 0.3 Å inwards, and its 2 nearest Al (at first 1.98 Å away) move about 0.05 Å outwards.", "The defect's own relaxation in DD-RSH-CAM gained 0.03 eV at +2, 0.02 eV at +1, 0.02 eV at 0, 0.04 eV at −1 and 0.04 eV at −2.", "The following capture's numbers are only for information, and aren't settled, since one of its two states isn't counted as stable. At a charge of 0 the defect can capture a hole from the valence-band top, which frees 4.27 eV. The atoms then move, by 4.5 amu^½ Å in mass-weighted distance, and give 1.94 eV to phonons, so the emission peaks at 2.33 eV. Of that relaxation, 0.46 eV is the correction for the cell's size, mostly for the ions' polarisation beyond it. The motion and its forces are only those within the cell. By the forces that set off that motion, the phonons' mean energy is 50 meV, and so the Huang–Rhys factor is 39. That makes the band 0.73 eV wide at half its height in the cold, and 0.85 eV at 300 K. The two states' parabolas cross 0.70 eV up, which is the classical barrier to capture without light. Any error in DD-RSH-CAM's gap passes into these energies. This capture is at the level (+1/0), 4.27 eV above the valence-band top and 3.40 eV below the conduction-band bottom. That isn't among the levels above, since the state at a charge of +1 misses being stable by 0.09 eV where it comes nearest. In that state, with one unpaired electron and 40% of the atoms' spin on two Ga, its 2 nearest Ga (at first 1.91 Å away) move about 0.05 Å outwards, and its 2 nearest Al (at first 1.98 Å away) move about 0.15 Å outwards.", "The levels on the other site are only for information, and are from r²SCAN's energies in the first supercell, counted from HSE06's valence-band top. On O1 it costs 0.24 eV more in mid-gap, and has (+2/+1) at 3.50 eV; (+1/0) at 3.82 eV.", "The charge −1 is stable by only 0.02 eV, which is within this method's error, so it may not be stable at all. In our tests on nine oxides of Zn, Cd or main-group metals, DD-RSH-CAM's gap was always wider than the measured one, by 0.7 eV on average. So this gap may be too wide, and levels may lie nearer one edge or both than is given."]}, "run_times": {"this_property": ["Our DFT code, r²SCAN DFPT permittivity and Born charges with their ground state (10 atoms, 100 k-points, further k-points of its own for the field's response): 13 s on 4 vCPUs (AMD EPYC).", "Our DFT code, RPA@r²SCAN dielectric matrix at one q-point with its ground state (10 atoms, 9 k-points, 814 empty bands, 150 eV screening cutoff): 17 s on 4 vCPUs (AMD EPYC).", "Our DFT code, DD-RSH-CAM single point (10 atoms, 4×4×4 k-mesh): 12 s on 16 vCPUs (AMD EPYC).", "Our DFT code, DD-RSH-CAM's screened stand-in single point with band energies (10 atoms, 4×4×4 k-mesh, bands at 3 k-points): 25 s on 16 vCPUs (AMD EPYC).", "Our DFT code, r²SCAN single point (10 atoms, 100 k-points): 5 s on 4 vCPUs (AMD EPYC).", "Our DFT code, HSE06 single point with band energies (10 atoms, 4×4×4 k-mesh, bands at 3 k-points): 18 s on 16 vCPUs (AMD EPYC).", "Our DFT code, r²SCAN single point with band energies (10 atoms, 6×6×6 k-mesh, bands at 4 k-points): 8 s on 4 vCPUs (AMD EPYC).", "Our DFT code, r²SCAN DFPT Γ-point phonons, permittivity and Born charges with their ground state (10 atoms, 100 k-points, further k-points of its own for the field's response): 11 s on 16 vCPUs (AMD EPYC).", "pydefect, finite-size charge corrections, 29 runs: 2 to 4 s each on 4 vCPUs, summing to 72 s.", "Its runs, timed or not, include those on the perfect crystal, and the semilocal search for the defect's structures."]}}